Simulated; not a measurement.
{"formula": "Na2ThTe3", "space_group": "C2/m", "property": "Bader charges", "method": {"name": "r²SCAN+rVV10, with Bader's analysis of the density", "program": "our DFT code", "known_error": "In our tests on over 100 crystals, our DFT code's and VASP's mean charges of an element differed by 0.01 e in the median, and by about 0.3 e at most, in perchlorates, where our DFT code's match a calculation with all the electrons."}, "notes": ["A Bader charge is not an oxidation state: in a salt it's usually smaller, and in an alloy it also counts how the atoms share the space.", "Our own script averages the atoms' charges, and gives any maximum of the density on a bond between two like atoms of a non-metal or metalloid to those atoms.", "The values leave out spin–orbit coupling.", "The remaining notes are on the crystal's structure and ground state.", "The gap in r²SCAN+rVV10 is typically 20 to 30% too narrow, by our tests.", "With spin–orbit coupling a gap in r²SCAN+rVV10 is usually too narrow, so it needn't be nearer the real one than the gap without."], "values": {"mean_charges_e": {"Na": 0.85, "Th": 2.07, "Te": -1.26}, "mean_basin_volumes_Å3": {"Na": 10.2, "Th": 23.9, "Te": 51.0}}, "structure": {"cell": {"a": 7.868, "b": 13.621, "c": 7.825, "beta": 109.61}, "sites": [["Na", "2a", 0, 0, 0], ["Na", "2d", 0, 0.5, 0.5], ["Na", "4g", 0, 0.3373, 0], ["Th", "4h", 0, 0.1674, 0.5], ["Te", "4i", 0.2355, 0, 0.742], ["Te", "8j", 0.2464, 0.1726, 0.2584]], "relaxed_in": "r²SCAN+rVV10", "starting_structure": "a calculated one, made by putting other elements into a structure from the Materials Project or the Crystallography Open Database and relaxing it with the learned potential PET-OMat"}, "ground_state": {"method": "r²SCAN+rVV10", "program": "our DFT code", "energy_above_hull_meV_per_atom": 0, "magnetic_order": "none"}, "run_times": {"this_property": ["Our DFT code, r²SCAN+rVV10 single point with Bader charges (12 atoms, 96 k-points): 14 s on 16 vCPUs (AMD EPYC)."]}}